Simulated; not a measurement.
{"formula": "Eu(SeO3)Cl", "space_group": "Pnma", "property": "refractive index and optical absorption", "method": {"name": "r²SCAN by independent particles, moved to HSE06's gap, without excitons, local fields, phonons or spin–orbit coupling", "program": "dft", "known_error": "We have no test on magnets, and in our tests on 54 other crystals with direct gaps over 1.2 eV, it missed the refractive index measured below the gap by 3% on average."}, "notes": ["Spin–orbit coupling, which is left out, splits a partly filled f shell, and may change the gap and this spectrum markedly.", "The onsets share the error of HSE06's gap. We have no test on trivalent europium, whose empty 4f level may set the gap, and in our tests on three chalcogenides of divalent europium, whose gaps start from 4f levels, HSE06 was 1 to 1.5 eV narrower than the measured gap.", "The remaining notes are on the crystal's structure and ground state.", "r²SCAN puts Eu's filled 4f levels too high, which narrows the gap of a compound of divalent Eu or closes it, and its volume can be 5% too small. It also binds trivalent Eu too weakly, by about 0.6 eV for each Eu atom beyond its usual error, in our test against measurement.", "Beside the open 4f shell of trivalent Ce, Eu or Yb, the gap in r²SCAN usually opens at the 4f levels, and was 4 to 8 times too narrow in our tests on five oxides.", "r²SCAN can choose the wrong magnetic order, or give one to a crystal that really has none."], "caution": "Some of these results are doubtful; see the notes after them.", "structure": {"cell": {"a": 7.311, "b": 7.104, "c": 8.96}, "sites": [["Eu", "4c", 0.1107, 0.25, 0.0402], ["Se", "4c", 0.2139, 0.25, 0.6345], ["Cl", "4c", 0.453, 0.25, 0.1794], ["O", "4c", 0.2567, 0.25, 0.8186], ["O", "8d", 0.1422, 0.5754, 0.0715]], "relaxed_in": "r²SCAN", "starting_structure": "a calculated one from the Materials Project"}, "values": {"refractive_index_at_long_wavelengths": 1.85, "electronic_permittivity": 3.41, "refractive_index_at_589_nm": 1.96, "refractive_index_at_589_nm_by_polarisation": {"along a": 1.91, "along b": 1.91, "along c": 2.05}, "birefringence_at_long_wavelengths": 0.119, "birefringence_at_589_nm": 0.146, "abbe_number": null, "onset_of_direct_absorption_at_1_per_μm_eV": 2.73, "onset_above_band_gap_eV": 0.01, "onset_of_direct_absorption_at_10_per_μm_eV": 2.75, "direct_absorption_at_589_nm_per_μm": 0, "efficiency_of_an_ideal_solar_cell_0.5_μm_thick_by_direct_absorption_percent": 8.3}, "ground_state": {"method": "r²SCAN", "program": "dft", "energy_above_hull_meV_per_atom": 0, "magnetic_order": "antiferromagnetic", "kind_of_order_is_decided_in_this_method": false}, "notes_on_the_results": {"notes": ["Every transition is moved up by 2.23 eV, which makes the least direct gap 2.73 eV, as in HSE06. That is also its band gap, to within 0.02 eV.", "The transition across r²SCAN's least direct gap is weak: its Kane energy 2|p|²/m is 0.01 eV, as a mean over polarisations (0.00 along a, 0.00 along b and 0.04 along c). Several states lie at each end, and the Kane energy is summed over those at one end. No transition at that point up to 3.0 eV higher has a mean Kane energy of 1 eV. But absorption is strong just above that gap, so the transition across the least direct gap doesn't describe the edge.", "The polarisations' onsets lie close together: their spread, from where one reaches 1 per μm to where all do, is 0.01 eV.", "Up to 10 eV, the mean ε₂, smoothed, has peaks of 2.6 at 2.9 eV, 0.79 at 4.8 eV and 3.9 at 8.4 eV.", "The mean index rises by 0.2049 from 656 to 486 nm, for an Abbe number of 4.7, which doesn't count, since the crystal absorbs at or near those wavelengths.", "Sunlight (AM1.5G) offers 3.8 mA/cm² above the band gap of 2.72 eV, of which a film 500 nm thick on a mirror, with no reflection at its front, absorbs 3.7. With only the radiative loss of a perfect absorber with that gap, a film's efficiency would be 8.3%. That is as uncertain as the absorption near the edge.", "The shift exceeds the gap that it corrects, so the strength of the absorption near the edge is uncertain. Where that absorption is strong, the index is uncertain too, even at long wavelengths. In a magnet one shift for all transitions is crude, and those within an ion's own shell, which colour many such crystals, are missing. Its magnetic order, with its orbitals, has less symmetry than the given structure, and so adds to any difference between polarisations. Domains, or warmth, would average that part out. Local fields, which are strong in a molecule or a molecular ion, would lower the index most along its bonds, and can halve the birefringence. r²SCAN misplaces the f levels of Eu, so the transitions from or to them are unreliable.", "The order of its spins splits polarisations that the given structure makes alike, so the spread of the onsets is unsure, and the birefringence may owe something to that order.", "The remaining notes are on the crystal's structure and ground state.", "Its Eu has a moment of about 6 μB, which marks it as trivalent, or nearly so. The real trivalent ion has no moment in its ground state, since its orbital moment, which is left out here, cancels its spin. r²SCAN also puts its one empty majority-spin 4f level at or just above the Fermi level, which closes any real gap or makes it far too narrow.", "The magnetic order is undecided, since the states that were compared may fill their orbitals differently.", "In its magnetic order, a distortion strains the crystal by up to 0.4% and shifts atoms by up to 0.03 Å, which is averaged out in the structure that is given."]}, "run_times": {"this_property": ["HSE06 single point with band energies (48 atoms, 8 k-points, bands at 6 k-points, spin-polarised): 2.2 min on 32 vCPUs (AMD EPYC).", "r²SCAN single point with independent-particle optics, 2 runs (48 atoms, 54 k-points, spin-polarised): 4.7 min (1 k-point for the optics, 153 empty bands) and 2.3 h (275 empty bands) on 16 vCPUs (AMD EPYC).", "Together these used 39 vCPU-hours."]}}